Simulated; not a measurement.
{"property": "migration barrier of a dopant or an impurity", "host": "BN", "host_structure": "hexagonal", "guest": "S", "defect": "interstitial S", "charge": -2, "unpaired_electrons": 0, "choice_of_charge": "A rough first look in r²SCAN tried the charges +2, 0 and −2, and set aside +2, for which it had no lowest form that held its carriers. This one was taken as the lowest of the rest over part of the gap. It needn't be the stable one at a given Fermi level.", "definition": "The highest point of the lowest path that was found on which the guest can travel without end in at least one direction, counted from the defect's lowest form (a form is a relaxed local minimum), at a fixed charge and spin. As for diffusion in equilibrium, the path needn't pass through that form, though a guest that starts there has to get out of it first. The guest may take a host atom's site while that atom stays beside it (within 3.3 Å for the lowest form, unless the path has a lower one, and about 4.7 Å on the way, or 0.3 Å more in the larger cell). It leaves out the energy to form the defect, and any trapping at others.", "method": "Plane-wave PAW DFT in our DFT code, on the host's measured lattice (Wyckoff, Crystal Structures, volume 1, 1963), with the supercell fixed and all atoms free, but for one far atom in each layer, whose two coordinates along the layer were fixed to keep the layers in register. Forms were relaxed from many starts and joined by climbing-image elastic bands, in r²SCAN at 420 eV, in 128 sites with one mean-value k-point. The search then went on from its low forms and hops in 432 sites with the Γ point. In all it took 62 relaxations and 51 bands in r²SCAN. r²SCAN's barrier is from single points on the deciding structures, at 520 eV with one mean-value k-point. HSE06's adds to each of those the change from r²SCAN to HSE06 in the 128-site cell, where both relaxed the forms and the bands. HSE06 had no search of its own. The barrier has no spin polarisation. Single points at 420 eV, with the searches' k-points, then tested the lowest form and the highest saddle against r²SCAN's triplet and, if that lay under 2.5 eV above, against a start with opposite spins. Warnings about magnetism can come from those. A charged cell has a uniform background, and no correction, which would nearly cancel in a barrier. There is no zero-point, thermal, spin–orbit or added dispersion term.", "known_errors": "Against measured barriers of interstitials, r²SCAN missed 13 in covalent semiconductors, mostly silicon, by 0.11 eV on average (at worst 0.75 too low); 5 of H, Li and He in TiO₂, SnO₂ and In₂O₃ by 0.42 eV on average (at worst 1.15 too low); and 10 loosely measured ones, most in nitrides, by 0.43 eV on average (at worst 1.15 too low). HSE06 did about as well. None was of a halogen or in HfO₂, ZrO₂ or Al₂O₃, and a measured barrier can include trapping or be along a harder direction. The search can miss a lower form or path. A second one, with other random starts and twice the effort, moved 3 of 97 barriers by over 0.1 eV. VASP, on the same structures, came within 0.02 eV of 18 r²SCAN barriers of closed-shell defects in hosts with a gap, on average, and 0.11 at worst.", "migration_barrier_eV": {"r2SCAN": 0.91, "HSE06": 1.07}, "r2SCAN_barrier_is_for_travel": "within the (0 0 1) plane", "directions": {"about": "These are r²SCAN's as relaxed, and those by extent count from form A. Directions and planes are in the conventional cell, and stand for their equivalents, which together may span more dimensions than one path does. All but the lowest had a lighter search, and so are upper bounds.", "r2SCAN_barriers_by_extent_of_travel_eV": {"within the (0 0 1) plane": 0.91}}, "path": {"about": "Structures and energies here are r²SCAN's as relaxed, before the final single points, and energies count from form A. A letter stands for all of a form's copies by symmetry, and a hop may be taken either way. Up to five of the lowest forms are listed, with those on the path. Other atoms than those named may lie well off their sites.", "forms": {"A": {"r2SCAN_energy_eV": 0.0, "is": "S between the sites. Nearest to the guest are 4 B at 2.06 to 2.17 Å and 1 N at 2.37 Å."}, "B": {"r2SCAN_energy_eV": 3.19, "is": "S 0.7 Å from a site of N, with a displaced N atom 2.7 Å from it. Nearest to the guest are 3 B at 1.77 to 1.88 Å."}}, "hops": [{"hop": 1, "between": ["A", "A"], "largest_moves": "S by 1.7 Å", "r2SCAN_energies_along_it_eV": [0.0, 0.14, 0.7, 0.91, 0.65, 0.14, 0.0], "is_the_highest": true}], "a_sequence_of_hops_that_repeats": [1], "at_the_highest_saddle": "Nearest to the guest are 2 B at 2.01 Å."}, "r2SCAN_as_relaxed_by_sites_in_the_supercell_eV": {"128": 0.95, "432": 0.91, "128, for the larger cell's form and saddle": 0.95}, "structures": {"about": "The cells are the host's measured ones. The atoms are those within 4.5 Å of the guest, in Å from it, as r²SCAN relaxed them. The saddle needn't lie beside the lowest form.", "space_group": "P6_3/mmc (194)", "conventional_cell_ang": [[2.504, 0.0, 0.0], [-1.252, 2.169, 0.0], [0.0, 0.0, 6.661]], "supercell_ang": [[15.024, 0.0, 0.0], [-7.512, 13.011, 0.0], [0.0, 0.0, 19.983]], "lowest_form": ["S 0.00 0.00 0.00", "B -1.18 -0.68 1.55", "B 0.00 1.36 1.55", "B 1.18 -0.68 1.55", "B 0.00 0.00 -2.17", "N 0.00 0.00 2.37", "N 0.00 1.47 -2.41", "N 1.27 -0.74 -2.41", "N -1.27 -0.74 -2.41", "N -2.51 0.01 1.54", "N -1.25 -2.18 1.54", "N -1.26 2.17 1.54", "N 1.26 2.17 1.54", "N 1.25 -2.18 1.54", "N 2.51 0.01 1.54", "B -2.51 1.45 1.50", "B 0.00 -2.90 1.50", "B 2.51 1.45 1.50", "B 1.24 2.17 -2.28", "B 2.50 -0.01 -2.28", "B -1.24 2.17 -2.28", "B 1.26 -2.16 -2.28", "B -2.50 -0.01 -2.28", "B -1.26 -2.16 -2.28", "N 2.50 1.44 -2.23", "N -2.50 1.44 -2.23", "N 0.00 -2.89 -2.23", "B 0.00 0.00 4.02", "B -3.74 -0.71 1.42", "B -1.25 3.59 1.42", "B 1.25 3.59 1.42", "B -2.48 -2.88 1.42", "B 2.48 -2.88 1.42", "B 3.74 -0.71 1.42", "N 1.25 3.62 -2.19", "N 3.76 -0.73 -2.19", "N -1.25 3.62 -2.19", "N 2.51 -2.90 -2.19", "N -3.76 -0.73 -2.19", "N -2.51 -2.90 -2.19"], "highest_saddle": ["S 0.00 0.00 0.00", "B -0.85 -0.22 -1.81", "B 0.24 -0.85 1.81", "B 1.54 -0.22 -2.12", "B -0.96 1.22 2.12", "N 0.33 -0.98 -2.43", "N -1.01 -0.20 2.43", "N -0.94 1.26 -2.17", "N 1.57 -0.19 2.17", "B 0.30 1.97 -2.11", "B 1.55 1.25 2.11", "N 1.57 1.25 -2.20", "N 0.30 1.99 2.20", "N -2.19 -0.93 -1.87", "N 0.28 -2.36 1.87", "B 0.32 -2.36 -2.12", "B -2.21 -0.91 2.12", "B 2.78 -0.90 1.94", "B -2.17 1.96 -1.94", "N 2.81 -0.93 -1.97", "N -2.21 1.97 1.97", "B -0.95 -3.07 1.85", "B -2.19 -2.36 -1.85", "N -0.93 -3.10 -1.92", "N -2.21 -2.36 1.92", "B 1.52 -3.06 1.79", "B -3.42 -0.21 -1.79", "B 2.80 1.96 -1.97", "B 0.30 3.40 1.97", "N 2.81 1.98 1.95", "N 0.31 3.42 -1.95", "N 1.57 -3.10 -1.96", "N -3.47 -0.19 1.96", "N 2.79 -2.35 1.80", "N -3.43 1.24 -1.80", "B 2.81 -2.37 -1.89", "B -3.46 1.25 1.89", "B 4.05 -0.21 -1.84", "B -2.20 3.41 1.84", "N 4.05 -0.19 1.85", "N -2.19 3.41 -1.85"]}, "warnings_in_any_run_including_those_set_aside": {"cutoff_below_recommended": "The cutoff of 420 eV is below the recommended 500 eV.", "neb_end_point": "The last end point has a residual force of 0.451 eV/Å, so the barrier from this end point is underestimated.", "lost_moment": "An atom or the cell lost its initial magnetic moment."}, "run_times": ["a first look at one charge, with several r²SCAN relaxations side by side, in our DFT code (129 atoms): 249 s on 16 vCPUs (AMD EPYC).", "a stretch of the search, which is many r²SCAN relaxations and elastic bands, in our DFT code, 3 runs (129 to 433 atoms): 198 to 6,289 s each on 16 vCPUs (AMD EPYC).", "r²SCAN single point, in our DFT code, 2 runs (129 atoms): 17 to 21 s each on 16 vCPUs (AMD EPYC).", "r²SCAN single point, at the higher cutoff and on the finer mesh, in our DFT code, 2 runs (433 atoms): 86 to 119 s each on 16 vCPUs (AMD EPYC).", "relaxations in r²SCAN and then in HSE06, in our DFT code (129 atoms): 79 s on 16 vCPUs (AMD EPYC).", "elastic bands in r²SCAN and then in HSE06, with their ends' relaxations, in our DFT code (129 atoms): 369 s on 16 vCPUs (AMD EPYC).", "HSE06 single point, in our DFT code (129 atoms): 51 s on 16 vCPUs (AMD EPYC).", "r²SCAN single points that test a closed shell against spin-polarised states, in our DFT code, 3 runs (129 to 433 atoms): 41 to 287 s each on 16 vCPUs (AMD EPYC)."]}